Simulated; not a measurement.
{"formula": "Ta4MnSi", "space_group": "P4/mcc", "property": "magnetic moments under pressure", "method": {"name": "r²SCAN, from cells of slightly less and more volume with the shape and atoms relaxed, at 0 K", "program": "dft", "known_error": "In our tests of r²SCAN on three strongly magnetic metals, the net moment's fall with pressure was within 12% of the measured one in two of them, but three times too small in YFe₂, and in 29 crystals whose d ln m/d ln V was 1 or more, another meta-GGA found no magnetic order in half, and typically differed by a factor of two in the rest."}, "notes": ["The values leave out spin–orbit coupling.", "The remaining notes are on the crystal's structure and ground state.", "r²SCAN can give a metal moments that are too large, or that the real one lacks, and can choose the wrong order."], "values": {"log_moment_slope_with_log_volume": 2.3, "hydrostatic_bulk_modulus_GPa": 208}, "structure": {"cell": {"a": 6.212, "c": 5.046}, "sites": [["Ta", "8m", 0.1547, 0.3341, 0], ["Mn", "2a", 0, 0, 0.25], ["Si", "2c", 0.5, 0.5, 0.25]], "relaxed_in": "r²SCAN", "starting_structure": "a calculated one from the Alexandria database"}, "ground_state": {"method": "r²SCAN", "program": "dft", "energy_above_hull_meV_per_atom": 92, "magnetic_order": "antiferromagnetic"}, "notes_on_the_results": {"notes": ["With 2% less and more volume (steps of 0.02 in ln V), and the shape and atoms relaxed, in the same magnetic order, the pressure changes by +4.31 and −3.99 GPa, which is a bulk modulus of 208 GPa. Each 1% of volume changes a by 0.33% and c by 0.34%.", "The integral of the spin density's size, which is 0.45 μB per atom, changes by −4.66% when squeezed and by +4.54% when stretched, so d ln m/d ln V is 2.30."]}, "run_times": {"this_property": ["r²SCAN relaxation in a fixed cell, 5 runs (24 atoms, 250 k-points, spin-polarised): from 25 s (1 step) to 86 s (3 steps) on 16 vCPUs (Intel Xeon), summing to 5.3 min."]}}